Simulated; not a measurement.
{"formula": "HfSbH", "space_group": "P-6m2", "property": "electric field gradients and quadrupole couplings", "method": {"name": "r²SCAN", "program": "dft", "known_error": "In our tests on 74 crystals, 83 quadrupole couplings of various elements lay typically 10% from the measured ones, and within 25% four times in five, though small ones can be far off."}, "notes": ["The gradients are for atoms at rest. Vzz is the tensor's principal value of largest size. A coupling is the size of eQVzz/h, for the isotope's tabulated quadrupole moment Q (Stone, IAEA, INDC(NDS)-0833, 2021).", "Spin–orbit coupling is left out, which can move the gradients at and beside Hf and Sb. In our tests it moved some heavy elements' by next to nothing, and Bi's in Bi₂Se₃ by over half.", "Our tests had no ²H.", "The remaining notes are on the crystal's structure and ground state.", "With spin–orbit coupling a gap in r²SCAN is usually too narrow, so it needn't be nearer the real one than the gap without."], "caution": "The crystal's structure or ground state is in some doubt; see the notes after the results.", "values": {"sites": {"Hf": {"Vzz_1e21_V_per_m2": -1.22, "asymmetry": 0.0, "isotope": "177Hf", "quadrupole_coupling_size_MHz": 99.2, "highest_NQR_line_MHz": 21.3}, "Sb": {"Vzz_1e21_V_per_m2": 2.1, "asymmetry": 0.0, "Vzz_axis": "along c", "isotope": "121Sb", "quadrupole_coupling_size_MHz": 27.6, "highest_NQR_line_MHz": 8.27}, "H": {"Vzz_1e21_V_per_m2": -0.48, "asymmetry": 0.0, "isotope": "2H", "quadrupole_coupling_size_MHz": 0.033, "highest_NQR_line_MHz": 0.025}}}, "structure": {"cell": {"a": 3.75, "c": 3.932}, "sites": [["Hf", "1a", 0, 0, 0], ["Sb", "1d", "1/3", "2/3", 0.5], ["H", "1e", "2/3", "1/3", 0]], "relaxed_in": "r²SCAN", "starting_structure": "a calculated one from the Open Quantum Materials Database"}, "ground_state": {"method": "r²SCAN", "program": "dft", "energy_above_hull_meV_per_atom": 0, "magnetic_order": "none"}, "notes_on_the_results": {"notes": ["By Löwdin's projections, Sb's p orbital along the axis of Vzz holds 1.21 electrons, and the two across it 1.22 each on average. These counts move charge from anions to cations, so they compare only between sites with like neighbours, and to about 0.03 electron. In our tests an imbalance of under 0.2 electron followed the gradient poorly.", "The remaining notes are on the crystal's structure and ground state.", "In r²SCAN, a gap as narrow as this crystal's is often half the real one, or less."]}, "run_times": {"this_property": ["r²SCAN single point with electric field gradients (3 atoms, 10×10×10 k-mesh): 11 s on 4 vCPUs (Intel Xeon).", "r²SCAN single point (3 atoms, 10×10×10 k-mesh): 10 s on 4 vCPUs (Intel Xeon).", "Together these used 84 vCPU-seconds."]}}